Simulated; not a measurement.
{"formula": "YCuIn2", "space_group": "I4/mmm", "property": "electric field gradients and quadrupole couplings", "method": {"name": "r²SCAN", "program": "dft", "known_error": "In our tests on 74 crystals, 83 quadrupole couplings of various elements lay typically 10% from the measured ones, and within 25% four times in five, though small ones can be far off."}, "notes": ["The gradients are for atoms at rest. Vzz is the tensor's principal value of largest size. A coupling is the size of eQVzz/h, for the isotope's tabulated quadrupole moment Q (Stone, IAEA, INDC(NDS)-0833, 2021). A site's number counts its element's sites in the structure's order.", "Spin–orbit coupling is left out, which can move the gradients at and beside In. In our tests it moved some heavy elements' by next to nothing, and Bi's in Bi₂Se₃ by over half.", "At Y, In1 and In2, a coarser mesh of k-points may change the gradient by up to a quarter, or by 0.04 × 10²¹ V/m² where it is small."], "caution": "Some of these results are doubtful; see the notes after them.", "structure": {"cell": {"a": 4.591, "c": 16.215}, "sites": [["Y", "4e", 0, 0, 0.1376], ["Cu", "4d", 0, 0.5, 0.25], ["In", "4c", 0, 0.5, 0], ["In", "4e", 0, 0, 0.3449]], "relaxed_in": "r²SCAN", "starting_structure": "a calculated one from the Alexandria database"}, "values": {"sites": {"Y": {"Vzz_1e21_V_per_m2": 1.46, "asymmetry": 0.0}, "Cu": {"Vzz_1e21_V_per_m2": 0.04, "asymmetry": 0.0, "Vzz_axis": "along c", "isotope": "63Cu", "quadrupole_coupling_size_MHz": 0.222, "highest_NQR_line_MHz": 0.111}, "In1": {"Vzz_1e21_V_per_m2": 10.6, "asymmetry": 0.82, "isotope": "115In", "quadrupole_coupling_size_MHz": 199, "highest_NQR_line_MHz": 31.2}, "In2": {"Vzz_1e21_V_per_m2": 9.58, "asymmetry": 0.0, "isotope": "115In", "quadrupole_coupling_size_MHz": 179, "highest_NQR_line_MHz": 29.8}}}, "ground_state": {"method": "r²SCAN", "program": "dft", "energy_above_hull_meV_per_atom": 20, "magnetic_order": "none"}, "notes_on_the_results": {"notes": ["By Löwdin's projections, Cu's d orbitals hold 9.74 electrons, and dxy + dx²−y² − (dxz + dyz)/2 − dz² is +0.01, with z along the axis of Vzz. These counts move charge from anions to cations, so they compare only between sites with like neighbours, and to about 0.03 electron. A positive imbalance makes Vzz more positive, but uneven p orbitals, which aren't counted, often outweigh it.", "Where the asymmetry is near 1, Vzz's sign and axis say little."]}, "run_times": {"this_property": ["r²SCAN single point with electric field gradients (8 atoms, 2,352 k-points): 12 s on 16 vCPUs (AMD EPYC).", "r²SCAN single point with electric field gradients (8 atoms, 1,125 k-points): 23 s on 4 vCPUs (AMD EPYC).", "r²SCAN single point (8 atoms, 512 k-points): 27 s on 4 vCPUs (AMD EPYC).", "Together these used 6.5 vCPU-minutes."]}}